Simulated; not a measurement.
{"formula": "KCaBiF6", "space_group": "P-6", "property": "electric field gradients and quadrupole couplings", "method": {"name": "r²SCAN", "program": "dft", "known_error": "In our tests on 74 crystals, 83 quadrupole couplings of various elements lay typically 10% from the measured ones, and within 25% four times in five, though small ones can be far off."}, "notes": ["The gradients are for atoms at rest. Vzz is the tensor's principal value of largest size. A coupling is the size of eQVzz/h, for the isotope's tabulated quadrupole moment Q (Stone, IAEA, INDC(NDS)-0833, 2021, and for Bi arXiv:2503.19488). A site's number counts its element's sites in the structure's order. The gradients are calculated with harder PAW data than usual, which can change the gradients at elements other than Bi by about a tenth.", "Spin–orbit coupling is left out, which can move the gradients at and beside Bi. In our tests it moved some heavy elements' by next to nothing, and Bi's in Bi₂Se₃ by over half.", "The remaining notes are on the crystal's structure and ground state.", "Without spin–orbit coupling, the gap in r²SCAN of a compound of Pb, Bi or Po can be far wider than the real one, as it is in PbTe and Bi₂Te₃.", "With spin–orbit coupling a gap in r²SCAN is usually too narrow, so it needn't be nearer the real one than the gap without."], "values": {"sites": {"K": {"Vzz_1e21_V_per_m2": 3.3, "asymmetry": 0.0, "isotope": "39K", "quadrupole_coupling_size_MHz": 4.8, "highest_NQR_line_MHz": 2.4}, "Ca": {"Vzz_1e21_V_per_m2": -3.23, "asymmetry": 0.0, "isotope": "43Ca", "quadrupole_coupling_size_MHz": 3.18, "highest_NQR_line_MHz": 0.682}, "Bi": {"Vzz_1e21_V_per_m2": 2.76, "asymmetry": 0.0, "Vzz_axis": "along c", "isotope": "209Bi", "quadrupole_coupling_size_MHz": 28.1, "highest_NQR_line_MHz": 4.69}, "F1": {"Vzz_1e21_V_per_m2": 4.1, "asymmetry": 0.56}, "F2": {"Vzz_1e21_V_per_m2": -4.62, "asymmetry": 0.1}}}, "structure": {"cell": {"a": 6.346, "c": 3.562}, "sites": [["K", "1a", 0, 0, 0], ["Ca", "1d", "1/3", "2/3", 0.5], ["Bi", "1e", "2/3", "1/3", 0], ["F", "3j", 0.079, 0.4304, 0], ["F", "3k", 0.3833, 0.2843, 0.5]], "relaxed_in": "r²SCAN", "starting_structure": "a calculated one, made by putting other elements into a structure from the Materials Project or the Crystallography Open Database and relaxing it with the learned potential PET-OMat"}, "ground_state": {"method": "r²SCAN", "program": "dft", "energy_above_hull_meV_per_atom": 17, "magnetic_order": "none"}, "notes_on_the_results": {"notes": ["By Löwdin's projections, Bi's p orbital along the axis of Vzz holds 0.43 electrons, and the two across it 0.42 each on average. These counts move charge from anions to cations, so they compare only between sites with like neighbours, and to about 0.03 electron. In our tests an imbalance of under 0.2 electron followed the gradient poorly."]}, "run_times": {"this_property": ["r²SCAN single point with electric field gradients (9 atoms, 396 k-points, 800 eV cutoff): 32 s on 4 vCPUs (Intel Xeon).", "r²SCAN single point (9 atoms, 396 k-points): 17 s on 4 vCPUs (Intel Xeon).", "Together these used 3.3 vCPU-minutes."]}}